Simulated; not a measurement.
{"film": "amorphous In–Ga–Zn oxide (In:Ga:Zn = 3:1:2)", "defect": "one added H", "series": "Added H atoms in amorphous In–Ga–Zn oxide (In:Ga:Zn = 3:1:2), from site to site", "method": "Plane-wave PAW DFT in our DFT code, at the one k-point (¼, ¼, ¼) and at the film's own fixed lattice. r²SCAN found the structures, with the middle of a smooth cutoff at 330 eV in the searches and then at 540 eV. HSE06, DD-PBE0 and HISS are single points at those structures, at 510 eV. DD-PBE0 has 1/ε∞ = 0.26 of exact exchange, by the film's calculated ε∞, and HISS is a double range-separated hybrid. An even number of electrons was relaxed without spin, and then tested for a lower magnetic state in r²SCAN, but in the hybrids only at saddles with a narrow gap. \"HSE06, relaxed\" is no single point, but has each structure converged again in HSE06. At each charge DFT relaxed starting structures about the site, and for a full shell that stayed there a learned potential proposed more. The lowest form at the site was taken, which needn't be the lowest in the cell. Where hops were searched, it then settled, step by step, into any lower minimum that it reaches with its electrons kept, either over less than 0.2 eV or, if that minimum is no hop away, by a way no higher than its lowest hop. Values are for the settled form unless they say otherwise. H was searched throughout one sphere, of radius 3.5 Å about an O, so its forms lie at different places. At +1 it's a hydroxyl. At −1 it was searched as H⁻ on metal, and separately as a hydroxyl beside two electrons that metals trap within 4.2 Å of the H, and a level takes the lower of those in each method unless it says otherwise. That second search mostly began by drawing two metals together as the O between them made way. It had no learned potential, hops or settling, so how fast its form arises is unknown, and charge 0 wasn't started from it. A hop moves an O or H by over 1.5 Å to another site, or changes what an H is bonded to. It keeps any trapped electrons at every minimum and saddle on its way, and in r²SCAN has a barrier back of at least 0.15 eV. Its barrier is r²SCAN's highest saddle over the start, with no zero-point energy or correction for images. Where it has several, those within 0.1 eV of that one were tested too, and some lower ones, as where its prefactor is large. Its rate adds the waiting time over any of them that lengthens the wait by a quarter or more in some method. An untested one may still be the slowest. A rate is along that one way, and counts no time in any minimum but the start. A hop's end may fall further. A single hop may be undone, so these aren't the activation energies of diffusion. Climbing-image nudged elastic bands (NEBs) ran towards the likeliest neighbouring minima. A saddle was sought at each hump, and any that converged was relaxed down both sides, until saddles, or NEBs with no hump, joined the two ends, or a few rounds had run. The lowest hops found are given, with each sort of end in turn. Rates are from harmonic transition-state theory with quantum modes and no thermal expansion, times Skodje and Truhlar's tunnelling factor for a parabolic barrier. A prefactor is one saddle's rate divided by exp(−barrier/kT), so it includes the zero-point energy, which the barrier leaves out. Every method's rate has r²SCAN's prefactor, in which any other mode within 15 cm⁻¹ of zero counts as 15. The modes are the whole cell's, at the lower cutoff. Structures and charges are r²SCAN's. In, Ga and Zn count as bonded to O within 2.65, 2.35 and 2.5 Å, and to H within 2.45, 2.2 and 2.25. A bond to O is broken or made if it passes that by 0.15 Å on both sides. Coordinates are in Å from the O, the vacant site, the H or the middle of two H.", "film's_making": "The film is modelled by 7 cubic, periodic and stoichiometric cells of 168 atoms, with no surface and no hydrogen of their own. A learned potential cooled each from a melt, at 10 K/ps from 1,900 to 700 K, at no pressure. 1 more of this film's cells was dropped for beginning to crystallise. r²SCAN relaxed the cells to zero pressure, though a cube keeps a shear stress of about 1 GPa, and aged them: it put a vacancy (neutral, and +2) or a proton at each O, or a hydride beside each metal atom, relaxed, undid that and relaxed again, and kept any form that was over 0.04 eV lower with no O–O or metal–metal bond. A wider search can still find lower ones. A sputtered or ALD film isn't made so, and its structure may differ.", "known_errors": "At 34 sites r²SCAN's search was repeated with twice the effort and another seed. Of their 50 lowest barriers, 37 stayed within 0.05 eV. The rest moved by a median of 24%, and three several-fold, mostly as the defect began in another form. At the full cutoff and with opposite finite differences, 12 hops' r²SCAN prefactors moved by 0.08 of a decade (root mean square; 20%), but the harmonic approximation itself wasn't tested. Converged again in cells eight times as large, in r²SCAN at the lower cutoff, 61 barriers moved by 0.10 eV (root mean square; 12% of their mean), and most where the defect rearranges the film widely. Nine more had saddles whose filled level lay over r²SCAN's conduction edge or within 0.3 eV of it, and at least four of those ionised. Even with their electrons kept at the defect, the nine fell by 25% on average (17% in HSE06 at those structures), and two by over 75%. At the same structures, 31 r²SCAN barriers differed in VASP by 0.05 eV (root mean square; 6%). Against the RPA at the same structures, 36 barriers of defects with H were on average 12% lower in r²SCAN, and 7 to 8% in HSE06 and DD-PBE0, while HISS's scattered by 12%. For 24 of bare vacancies, the root mean square difference was 5% in HSE06 and DD-PBE0, 10% in r²SCAN and 14% in HISS. ", "lab_check": "We found no measurement of single hops in a film, or of H⁻'s, so only H⁺'s long-range diffusion was tested. For H⁺ in crystalline In₂O₃, HSE06's diffusivity at 450 °C was 6 times the measured one, within our bar of 30 times, but its activation energy was 44% (0.21 eV) too high, which misses our bar of 25%. In amorphous InGaZnO₄, HSE06's diffusivity (a geometric mean of eight cells) was off from four measured ones by a factor of 12 (from the logarithms' root mean square), within the bar of 30, being about 12 times too low at 100 °C and 19 times too high at 400. Its activation energy was 54% (0.44 eV) over the slope through those four, which misses the bar of 25%, and the other methods' were 46 to 68% over. The search was widened after the first comparison, in which HSE06 had a factor of 14 and 61%. The four are from one study, by way of a later paper's figure, of films rich in H whose ratio we took to be 1:1:1, and don't lie on one line: deuterium's slope up to 200 °C is 0.89 eV, and H's from 300 °C is 1.29. In crystalline ZnO, where we set no bar as measured slopes disagree, HSE06's diffusivity at 300 °C was about 85 times two measured ones, which traps may lower. Models of films' anneals and transistors' drift that were built on like calculations have missed their tests against measurements.", "cell": {"atoms": "In36 Ga12 Zn24 O96", "side_Å": 12.97, "film's_density_g/cm³": 6.19}, "site": "cell 1, site 99, an O that was chosen at random, apart from its cell's others", "charges": [{"charge": "+1", "start": {"hydrogen_is": "a hydroxyl", "hydrogen": [{"nearest_O_Å": 0.967, "next_O_Å": 2.27, "between_those_O_Å": 2.79, "nearest_O's_metals": "Zn at 1.99 Å (5 O), In at 2.21 Å (6 O), In at 2.45 Å (6 O)", "Bader_charge_e": 0.57}]}, "search": "18 relaxations at neighbouring places, 36 NEBs and 37 saddles", "hops": [{"hop": "the proton moves to another O", "saddles_on_the_way": 3, "at_the_highest": "H turns on its O", "H_moves_Å": [2.62], "film's_change": {"furthest_move": "O by 0.98 Å", "move_over_0.5_Å": "4 O and 1 Zn", "bonds_broken": "2 In–O, 1 Ga–O and 2 Zn–O", "bonds_made": "1 In–O and 2 Zn–O"}, "saddle": {"its_unstable_mode_moves_most": "H", "hydrogen": [{"nearest_O_Å": 0.966, "next_O_Å": 2.08, "between_those_O_Å": 2.81, "nearest_O's_metals": "In at 2.19 Å (6 O), Zn at 2.24 Å (5 O), In at 2.28 Å (6 O)", "Bader_charge_e": 0.55}], "atoms_within_3.5_Å_of_the_moving_H_xyz": "H 0.00 0.00 0.00; O 0.50 -0.43 -0.71; Zn 1.60 1.22 0.33; O -0.94 1.86 0.07; Ga -2.18 0.58 0.62; In -0.97 -1.91 -1.32; O 1.14 0.45 2.26; O -2.50 -0.52 -0.80; O -1.72 -0.64 1.98; Ga -0.18 -0.62 3.01; In 2.43 -1.46 -1.35; O 3.26 -0.19 0.29; O 2.51 1.93 -1.23; O -1.22 -3.13 0.46; O 0.87 -2.93 -1.55", "imaginary_wavenumber_cm⁻¹": 662}, "end": {"hydrogen_is": "a hydroxyl", "hydrogen": [{"nearest_O_Å": 1.013, "next_O_Å": 1.62, "between_those_O_Å": 2.59, "nearest_O's_metals": "Ga at 1.90 Å (4 O), In at 2.23 Å (6 O)", "Bader_charge_e": 0.62}]}, "end_over_the_start_eV": {"r²SCAN": 0.48, "HSE06": 0.55, "DD-PBE0": 0.57, "HISS": 0.67, "HSE06, relaxed": 0.55}, "barrier_eV": {"r²SCAN": 0.72, "HSE06": 0.83, "DD-PBE0": 0.84, "HISS": 0.96, "HSE06, relaxed": 0.83}, "barrier's_range_across_methods": {"eV": 0.24, "percent_of_their_mean": 29}, "zero-point_change_eV": -0.07, "rates": {"100 °C": {"prefactor_THz": 270.0, "log10_of_the_rate_per_second": {"r²SCAN": 4.7, "HSE06": 3.2, "DD-PBE0": 3.0, "HISS": 1.5, "HSE06, relaxed": 3.2}, "range_in_decades": 3.2, "H's_rate_over_D's": 1.7}, "250 °C": {"prefactor_THz": 190.0, "log10_of_the_rate_per_second": {"r²SCAN": 7.3, "HSE06": 6.3, "DD-PBE0": 6.1, "HISS": 5.0, "HSE06, relaxed": 6.3}, "range_in_decades": 2.3, "H's_rate_over_D's": 1.5}, "400 °C": {"prefactor_THz": 160.0, "log10_of_the_rate_per_second": {"r²SCAN": 8.8, "HSE06": 8.0, "DD-PBE0": 7.9, "HISS": 7.0, "HSE06, relaxed": 8.0}, "range_in_decades": 1.8, "H's_rate_over_D's": 1.5}}}, {"hop": "the proton moves to another O", "saddles_on_the_way": 2, "H_moves_Å": [1.46], "film's_change": {"furthest_move": "O by 0.91 Å", "move_over_0.5_Å": "5 O and 1 In", "bonds_broken": "2 In–O, 1 Ga–O and 2 Zn–O", "bonds_made": "4 In–O"}, "saddle": {"its_unstable_mode_moves_most": "H", "hydrogen": [{"nearest_O_Å": 1.198, "next_O_Å": 1.29, "between_those_O_Å": 2.42, "nearest_O's_metals": "In at 2.14 Å (6 O), In at 2.16 Å (5 O), In at 2.29 Å (6 O)", "Bader_charge_e": 0.59}], "atoms_within_3.5_Å_of_the_moving_H_xyz": "H 0.00 0.00 0.00; O -0.70 -0.96 0.12; O 0.60 0.90 -0.71; In -0.78 -0.17 -2.02; O -1.57 1.18 1.50; In 0.85 -2.40 -0.20; O 1.09 -0.33 2.33; Ga 0.03 1.13 2.47; O 1.00 -1.27 -2.24; O 2.61 -1.28 0.12; Ga -1.87 2.25 -0.01; In -2.27 -0.95 1.61; O -2.30 1.20 -1.43; Zn 1.19 2.79 -0.31; O 1.32 2.21 1.68; In 2.47 0.33 -1.86; In 2.86 0.38 1.40", "imaginary_wavenumber_cm⁻¹": 1141}, "end": {"hydrogen_is": "a hydroxyl", "hydrogen": [{"nearest_O_Å": 0.982, "next_O_Å": 1.88, "between_those_O_Å": 2.72, "nearest_O's_metals": "In at 2.22 Å (6 O), In at 2.25 Å (6 O), In at 2.31 Å (6 O)", "Bader_charge_e": 0.6}]}, "end_over_the_start_eV": {"r²SCAN": 0.3, "HSE06": 0.43, "DD-PBE0": 0.44, "HISS": 0.54, "HSE06, relaxed": 0.43}, "barrier_eV": {"r²SCAN": 0.74, "HSE06": 0.87, "DD-PBE0": 0.88, "HISS": 1.02, "HSE06, relaxed": 0.86}, "barrier's_range_across_methods": {"eV": 0.29, "percent_of_their_mean": 33}, "zero-point_change_eV": -0.13, "rates": {"100 °C": {"prefactor_THz": 1100.0, "log10_of_the_rate_per_second": {"r²SCAN": 5.1, "HSE06": 3.3, "DD-PBE0": 3.1, "HISS": 1.3, "HSE06, relaxed": 3.5}, "range_in_decades": 3.9, "H's_rate_over_D's": 5.8}, "250 °C": {"prefactor_THz": 250.0, "log10_of_the_rate_per_second": {"r²SCAN": 7.3, "HSE06": 6.0, "DD-PBE0": 5.9, "HISS": 4.6, "HSE06, relaxed": 6.1}, "range_in_decades": 2.8, "H's_rate_over_D's": 3.3}, "400 °C": {"prefactor_THz": 120.0, "log10_of_the_rate_per_second": {"r²SCAN": 8.6, "HSE06": 7.6, "DD-PBE0": 7.5, "HISS": 6.4, "HSE06, relaxed": 7.7}, "range_in_decades": 2.1, "H's_rate_over_D's": 2.5}}}, {"hop": "the proton moves to another O", "saddles_on_the_way": 3, "at_the_highest": "a rearrangement on the way", "H_moves_Å": [1.24], "film's_change": {"furthest_move": "O by 0.80 Å", "move_over_0.5_Å": "1 O and 1 Zn", "bonds_broken": "1 In–O"}, "saddle": {"its_unstable_mode_moves_most": "O", "hydrogen": [{"nearest_O_Å": 1.006, "next_O_Å": 1.72, "between_those_O_Å": 2.72, "nearest_O's_metals": "Ga at 1.90 Å (4 O), In at 2.28 Å (5 O), In at 2.40 Å (5 O)", "Bader_charge_e": 0.61}], "moving_O's_metals": "Ga at 1.81 Å (4 O), Zn at 1.91 Å (4 O), In at 2.49 Å (6 O)", "atoms_within_3.5_Å_of_the_moving_O_xyz": "O 0.00 0.00 0.00; Ga -0.74 1.59 0.48; Zn 0.15 -1.50 1.17; In 0.25 -1.51 -1.97; O 0.66 2.58 -0.34; In 2.44 1.00 -0.59; O 2.10 -0.65 -1.71; H 0.44 2.43 -1.31; O 0.11 -2.80 -0.28; In -2.80 -0.44 -0.38; O -2.24 1.76 -0.60; O -1.74 -0.76 -2.22; O -1.48 -1.34 2.32; O -1.35 1.84 2.19; O 1.30 -1.75 2.71", "imaginary_wavenumber_cm⁻¹": 123}, "end": {"hydrogen_is": "a hydroxyl", "hydrogen": [{"nearest_O_Å": 1.027, "next_O_Å": 1.61, "between_those_O_Å": 2.63, "nearest_O's_metals": "Ga at 1.90 Å (4 O), In at 2.35 Å (5 O), In at 2.41 Å (5 O)", "Bader_charge_e": 0.61}]}, "end_over_the_start_eV": {"r²SCAN": 0.56, "HSE06": 0.58, "DD-PBE0": 0.59, "HISS": 0.61}, "barrier_eV": {"r²SCAN": 0.82, "HSE06": 0.91, "DD-PBE0": 0.92, "HISS": 0.99, "HSE06, relaxed": 0.92}, "barrier's_range_across_methods": {"eV": 0.18, "percent_of_their_mean": 20}, "zero-point_change_eV": -0.03, "rates": {"100 °C": {"prefactor_THz": 28.0, "log10_of_the_rate_per_second": {"r²SCAN": 2.4, "HSE06": 1.2, "DD-PBE0": 1.0, "HISS": 0.0, "HSE06, relaxed": 1.0}, "range_in_decades": 2.4, "H's_rate_over_D's": 1.2}, "250 °C": {"prefactor_THz": 23.0, "log10_of_the_rate_per_second": {"r²SCAN": 5.5, "HSE06": 4.6, "DD-PBE0": 4.5, "HISS": 3.8, "HSE06, relaxed": 4.5}, "range_in_decades": 1.7, "H's_rate_over_D's": 1.2}, "400 °C": {"prefactor_THz": 20.0, "log10_of_the_rate_per_second": {"r²SCAN": 7.2, "HSE06": 6.5, "DD-PBE0": 6.4, "HISS": 5.9, "HSE06, relaxed": 6.4}, "range_in_decades": 1.3, "H's_rate_over_D's": 1.1}}, "notes": ["At the end, relaxing in HSE06 led to another structure, with a move of 1.2 Å, so that has no value."]}]}, {"charge": "−1", "start": {"hydrogen_is": "H on metal", "hydrogen": [{"nearest_O_Å": 2.554, "its_metals": "Zn at 1.71 Å (4 O), In at 1.88 Å (4 O)", "Bader_charge_e": -0.44}]}, "search": "43 relaxations at neighbouring places, 21 NEBs and 26 saddles", "ionising": "It can give electrons to the conduction band, as it becomes a hydroxyl. In r²SCAN the lowest such way found has its top 0.92 eV over the start. That is only an upper bound, and has no rate, since the band lies well over its true edge at this k-point.", "hops": [{"hop": "H moves among the metals", "saddles_on_the_way": 1, "H_moves_Å": [3.14], "film's_change": {"furthest_move": "In by 1.17 Å", "move_over_0.5_Å": "1 In and 1 Zn", "bonds_broken": "1 In–O", "bonds_made": "2 In–O and 2 Zn–O"}, "saddle": {"its_unstable_mode_moves_most": "H", "hydrogen": [{"nearest_O_Å": 2.372, "its_metals": "In at 1.74 Å (4 O)", "Bader_charge_e": -0.35}], "atoms_within_3.5_Å_of_the_moving_H_xyz": "H 0.00 0.00 0.00; In 0.94 1.46 0.07; O -0.23 -1.99 1.27; O -0.02 1.71 -1.88; O 1.44 0.49 2.15; O -1.55 -1.37 -1.73; Ga 0.21 -0.80 2.58; Zn 0.20 -1.25 -2.66; In -1.73 -2.58 0.01; O -1.33 0.20 2.97; O 1.19 -2.68 -1.54; In 1.47 -2.98 0.60; O 2.85 1.49 -1.20", "imaginary_wavenumber_cm⁻¹": 217}, "end": {"hydrogen_is": "H on metal", "hydrogen": [{"nearest_O_Å": 2.529, "its_metals": "In at 1.74 Å (4 O)", "Bader_charge_e": -0.37}]}, "end_over_the_start_eV": {"r²SCAN": 0.13, "HSE06": 0.1, "DD-PBE0": 0.1, "HISS": 0.09, "HSE06, relaxed": 0.09}, "barrier_eV": {"r²SCAN": 0.47, "HSE06": 0.45, "DD-PBE0": 0.46, "HISS": 0.46, "HSE06, relaxed": 0.44}, "barrier's_range_across_methods": {"eV": 0.03, "percent_of_their_mean": 6}, "zero-point_change_eV": -0.03, "rates": {"100 °C": {"prefactor_THz": 30.0, "log10_of_the_rate_per_second": {"r²SCAN": 7.2, "HSE06": 7.3, "DD-PBE0": 7.3, "HISS": 7.3, "HSE06, relaxed": 7.6}, "range_in_decades": 0.4, "H's_rate_over_D's": 1.5}, "250 °C": {"prefactor_THz": 28.0, "log10_of_the_rate_per_second": {"r²SCAN": 8.9, "HSE06": 9.1, "DD-PBE0": 9.1, "HISS": 9.0, "HSE06, relaxed": 9.2}, "range_in_decades": 0.3, "H's_rate_over_D's": 1.4}, "400 °C": {"prefactor_THz": 27.0, "log10_of_the_rate_per_second": {"r²SCAN": 9.9, "HSE06": 10.0, "DD-PBE0": 10.0, "HISS": 10.0, "HSE06, relaxed": 10.2}, "range_in_decades": 0.2, "H's_rate_over_D's": 1.4}}}, {"hop": "H moves among the metals", "saddles_on_the_way": 1, "H_moves_Å": [3.54], "film's_change": {"furthest_move": "Zn by 1.05 Å", "move_over_0.5_Å": "1 Zn, 1 O and 1 In", "bonds_broken": "1 Zn–O", "bonds_made": "3 In–O and 1 Zn–O"}, "saddle": {"its_unstable_mode_moves_most": "H", "hydrogen": [{"nearest_O_Å": 1.921, "its_metals": "Zn at 1.56 Å (4 O), Zn at 1.92 Å (4 O)", "Bader_charge_e": -0.31}], "atoms_within_3.5_Å_of_the_moving_H_xyz": "H 0.00 0.00 0.00; Zn -0.09 -1.44 -0.59; Zn 1.33 1.24 -0.61; O -0.24 1.84 0.49; O 1.96 -0.49 -1.42; O -1.99 -1.50 0.37; O 0.92 -2.83 0.52; In 0.81 2.08 2.19; O 2.61 1.50 0.93; O -1.12 -1.97 -2.29; In -3.23 0.17 -0.07; Zn -1.41 -0.08 -2.91; O -0.01 1.19 -3.20; O -2.76 0.90 -1.93", "imaginary_wavenumber_cm⁻¹": 383}, "end": {"hydrogen_is": "H on metal", "hydrogen": [{"nearest_O_Å": 2.353, "its_metals": "Zn at 1.86 Å (4 O), Zn at 1.89 Å (4 O), In at 2.00 Å (4 O)", "Bader_charge_e": -0.44}]}, "end_over_the_start_eV": {"r²SCAN": 0.4, "HSE06": 0.46, "DD-PBE0": 0.47, "HISS": 0.6, "HSE06, relaxed": 0.45}, "barrier_eV": {"r²SCAN": 1.07, "HSE06": 1.14, "DD-PBE0": 1.16, "HISS": 1.26, "HSE06, relaxed": 1.12}, "barrier's_range_across_methods": {"eV": 0.18, "percent_of_their_mean": 16}, "zero-point_change_eV": -0.04, "rates": {"100 °C": {"prefactor_THz": 49.0, "log10_of_the_rate_per_second": {"HSE06": -1.7, "DD-PBE0": -1.9, "HISS": -3.3, "HSE06, relaxed": -1.4}, "range_in_decades": 1.9, "H's_rate_over_D's": 1.5}, "250 °C": {"prefactor_THz": 43.0, "log10_of_the_rate_per_second": {"HSE06": 2.6, "DD-PBE0": 2.5, "HISS": 1.5, "HSE06, relaxed": 2.9}, "range_in_decades": 1.4, "H's_rate_over_D's": 1.4}, "400 °C": {"prefactor_THz": 41.0, "log10_of_the_rate_per_second": {"HSE06": 5.1, "DD-PBE0": 5.0, "HISS": 4.2, "HSE06, relaxed": 5.3}, "range_in_decades": 1.1, "H's_rate_over_D's": 1.4}}, "notes": ["At the saddle, in r²SCAN, the highest filled level lies over the conduction edge or within 0.3 eV of it, so in a larger cell the band may take its electrons."]}]}], "note_on_the_runs": "A run of rough relaxations has up to four, with the time of all and the steps of the longest.", "run_times": ["rough r²SCAN relaxations of a search, in our DFT code, 17 runs (169 atoms): 127 to 535 s each on 8 vCPUs (AMD EPYC).", "rough r²SCAN bands, with their saddles and descents, in our DFT code, 57 runs (169 atoms): 124 to 2,380 s each on 8 vCPUs (AMD EPYC, Intel Xeon).", "r²SCAN saddle search and single point, in our DFT code, 6 runs (169 atoms): 280 to 491 s each on 8 vCPUs (AMD EPYC).", "single points in HSE06, DD-PBE0, HISS, with the search for lower states, in our DFT code, 10 runs (169 atoms): 39 to 107 s each on one H200.", "HSE06 saddle search and single point, in our DFT code, 4 runs (169 atoms): 31 to 39 s each on one H200.", "r²SCAN relaxation and single point, in our DFT code, 5 runs (169 atoms): 198 to 288 s each on 8 vCPUs (AMD EPYC).", "HSE06 relaxation and single point, in our DFT code, 5 runs (169 atoms): 22 to 34 s each on one H200.", "the whole cell's rough r²SCAN force constants, by finite differences, in our DFT code, 7 runs (169 atoms): 169 to 239 s each on one H200.", "HSE06 saddle search and single point, in our DFT code (169 atoms): 38 s on one H100.", "the whole cell's rough r²SCAN force constants, by finite differences, in our DFT code, 2 runs (169 atoms): 183 to 187 s each on one H100.", "single points in r²SCAN, HSE06, DD-PBE0, HISS, with the search for lower states, in our DFT code, 4 runs (169 atoms): 47 to 54 s each on one H100."]}